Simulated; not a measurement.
{"formula": "CsKSeO3", "space_group": "P-3m1", "property": "relaxed structure and formation energy", "method": {"name": "r²SCAN", "program": "dft", "known_error": "On oxides and halides in our tests, it missed measured formation enthalpies by 0.07 eV per atom and volumes by 1% on average. Its competing phases and elements may have used any of our builds. Put on one zero, their energies agreed within 0.13 meV per atom in nine of ten, but about one magnetic run in fifty ended in another state."}, "notes": ["A learned potential took the relaxation's first steps, and DFT finished it. No distortion of lower symmetry was looked for, except any that an order of spins or orbitals brings, so the crystal may be unstable against one.", "The hull is built from a list of measured and predicted phases of these elements, in the same method. Most of those were relaxed by a learned potential and then loosely by DFT, which in a few left the potential's cell as it was.", "A label such as K1 counts that element's sites, in the structure's order.", "The formation energy is relative to bcc Cs, bcc K, trigonal Se and O₂ molecules.", "Our list of phases has no other structure of this formula, so none was compared.", "The gap in r²SCAN is typically 20 to 30% too narrow, by our tests."], "values": {"formation_energy_eV_per_atom": -1.609, "energy_above_hull_meV_per_atom": 0, "cohesive_energy_eV_per_atom": 3.71, "band_gap_eV": 4.65, "gap_is_direct": false, "least_direct_gap_eV": 4.82, "density_g_per_cm3": 3.92, "volume_Å3_per_atom": 21.1, "magnetic_order": "none", "dimensions_of_bonding": 3, "is_polar": false, "nearest_neighbours_Å": {"Se–O": 1.7, "K–O": 2.73, "Cs–O": 3.21}, "neighbours": {"Cs": "9 O (6 at 3.21 and 3 at 3.29 Å), 5 Se (1 at 3.62, 1 at 3.79 and 3 at 3.86 Å) and 3 K at 3.80 Å", "K1": "6 O at 2.73 Å [KO₆ octahedron, angles 83 to 97°]", "K2": "6 O at 2.85 Å [KO₆ octahedron, angles 79 to 101°]", "Se": "3 O at 1.70 Å and 5 Cs (1 at 3.62, 1 at 3.79 and 3 at 3.86 Å)", "O": "1 Se at 1.70 Å, 2 K at 2.73 and 2.85 Å and 3 Cs (2 at 3.21 and 1 at 3.29 Å)"}, "shortest_distances_of_other_pairs_Å": {"K–K": 3.7}, "lowest_mixture_of_other_formulas": [{"formula": "Cs3K(SeO3)2", "space_group": "P-3m1", "share_of_atoms": 0.667, "formation_energy_eV_per_atom": -1.605, "structure_is_from": "Alexandria"}, {"formula": "K2SeO3", "space_group": "P-3", "share_of_atoms": 0.333, "formation_energy_eV_per_atom": -1.605, "structure_is_by_analogy": true}], "energy_above_that_mixture_meV_per_atom": -4}, "structure": {"cell": {"a": 6.283, "c": 7.406}, "sites": [["Cs", "2d", "1/3", "2/3", 0.1548], ["K", "1a", 0, 0, 0], ["K", "1b", 0, 0, 0.5], ["Se", "2d", "1/3", "2/3", 0.6659], ["O", "6i", 0.1914, 0.8086, 0.762]], "relaxed_in": "r²SCAN", "before_relaxation": {"source": "a calculated one, made by putting other elements into a structure from the Materials Project or the Crystallography Open Database and relaxing it with the learned potential PET-OMat", "space_group": "P-3m1", "cell": {"a": 6.424, "c": 7.471}, "sites": [["Cs", "2d", "1/3", "2/3", 0.1564], ["K", "1a", 0, 0, 0], ["K", "1b", 0, 0, 0.5], ["Se", "2d", "1/3", "2/3", 0.6672], ["O", "6i", 0.1917, 0.8083, 0.7623]]}}, "notes_on_the_results": {"notes": ["The relaxed crystal is itself among the listed phases, one built by analogy with a form of CsRbSeO₃.", "No moments survive from a start with parallel spins.", "The band gap is indirect, from A to K. The least direct gap lies at a point near k = (0.21, 0.01, 0.43). Here k is in the reciprocal axes of the conventional cell."]}, "run_times": {"relaxation_and_ground_state": ["The learned potential PET-MAD, first guess at the structure, which DFT may not use (12 atoms): 11 s on 4 vCPUs (Intel Xeon).", "r²SCAN single point, 2 runs (12 atoms): 13 s (36 k-points, spin-polarised) and 25 s (144 k-points) on 4 vCPUs (Intel Xeon).", "r²SCAN relaxation (12 atoms, 36 k-points, 5 steps): 13 s on 4 vCPUs (Intel Xeon).", "r²SCAN single point with band energies, 4 runs (12 atoms, 36 k-points): from 10 s (bands at 43 k-points) to 15 s (bands at 39 k-points) on 4 vCPUs (Intel Xeon), summing to 50 s.", "Together these used 7.5 vCPU-minutes."]}}